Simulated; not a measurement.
{"formula": "Pd6SbAs2", "space_group": "C2/m", "property": "orbital make-up of the electronic states", "method": {"name": "r²SCAN, with Löwdin's projections of the states", "program": "our DFT code", "known_error": "In our tests on 61 crystals, our DFT code and VASP agreed within 0.05 eV on a centre and 1 point on a share nine times in ten, but another choice of orbitals often changes a share by 10 to 60% of itself, and typically moves a centre by 0.1 eV, or by 0.3 for an early metal's d and 0.7 for a metal's p."}, "notes": ["Our DFT code projects the states on free atoms' orbitals, made orthogonal by Löwdin's method, and our own script averages over energy, so counts and shares are approximate.", "A shell's centre is the mean energy of the middle 80% of its filled states, over all its element's atoms, and its marks are the means around their 10% and 90% points. Its count includes its share of the bonds, so a formally empty shell has one too.", "Energies are from the Fermi level, and states are counted down to −12 eV, or −17 for Sb 5s, Sb 5p, As 4s and As 4p. A shell may have gaps between its marks, so its centre is a mean and needn't be a level. Weight in a distant band can pull a mark far out, and the centre too.", "Densities of states are of both spins, and are converged to about 5%, except beside narrow peaks and in dips. Those at the Fermi level are averaged over about 0.1 eV, so beside a steep edge they take in its tail.", "The rest of the states lies in shells that aren't named, such as most elements' outer s, or in no orbital, as between the atoms. Most metals' empty p shells aren't projected on, so their neighbours' counts and shares take in part of that weight.", "These states are calculated without spin–orbit coupling, which would split Sb 5p."], "caution": "The crystal's structure or ground state is in some doubt; see the notes after the results.", "values": {"filled_shells": {"Pd 4d": {"electrons_per_atom": 9.3, "centre_eV": -3.12, "lower_mark_eV": -5.2, "upper_mark_eV": -1.4}, "Sb 5s": {"electrons_per_atom": 1.6, "centre_eV": -10.2, "lower_mark_eV": -11.3, "upper_mark_eV": -3.2}, "Sb 5p": {"electrons_per_atom": 3.2, "centre_eV": -4.35, "lower_mark_eV": -6.3, "upper_mark_eV": -0.9}, "As 4s": {"electrons_per_atom": 1.7, "centre_eV": -11.27, "lower_mark_eV": -13.1, "upper_mark_eV": -2.6}, "As 4p": {"electrons_per_atom": 3.3, "centre_eV": -4.43, "lower_mark_eV": -6.5, "upper_mark_eV": -0.8}}, "states_at_the_fermi_level_per_eV_per_atom": 0.43, "mean_states_per_eV_per_atom_in_ranges_from_the_fermi_level": {"−1.5 to 0 eV": 0.61, "−0.3 to 0 eV": 0.46, "0 to 0.3 eV": 0.41, "0 to 1.5 eV": 0.4}, "shares_at_the_fermi_level_percent": {"Pd 4d": 48, "As 4p": 24, "Sb 5p": 12, "As 4s": 4, "Sb 5s": 1, "the rest": 10}, "states_at_the_fermi_level_per_eV_per_atom_of_its_element": {"Pd 4d": 0.31, "Sb 5s": 0.054, "Sb 5p": 0.47, "As 4s": 0.069, "As 4p": 0.47}}, "structure": {"cell": {"a": 10.221, "b": 3.663, "c": 8.062, "beta": 101.75}, "sites": [["Pd", "4i", -0.0176, 0, 0.3266], ["Pd", "4i", 0.3207, 0, 0.7288], ["Pd", "4i", 0.3363, 0, 0.0887], ["Sb", "2a", 0, 0, 0], ["As", "4i", 0.3465, 0, 0.4191]], "relaxed_in": "r²SCAN", "starting_structure": "a calculated one from the Alexandria database"}, "ground_state": {"method": "r²SCAN", "program": "our DFT code", "energy_above_hull_meV_per_atom": 101, "magnetic_order": "none"}, "notes_on_the_results": {"notes": ["Within 1.5 eV of the Fermi level the density of states, per eV and atom and averaged over about 0.1 eV, is highest (1.05) at the lower end of that range. Within 1.5 eV of the Fermi level it is lowest (0.35) at +1.45 eV.", "The remaining notes are on the crystal's structure and ground state.", "The crystal's relaxation moved far from the starting structure."]}, "run_times": {"this_property": ["Our DFT code, r²SCAN single point with density of states (9 atoms, 500 k-points, 3,249-point k-mesh for the density of states): 93 s on 16 vCPUs (Intel Xeon)."]}}